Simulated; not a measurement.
{"formula": "FeTaSe3", "space_group": "Cmc2_1", "property": "orbital make-up of the electronic states", "method": {"name": "r²SCAN+rVV10, with Löwdin's projections of the states", "program": "our DFT code", "known_error": "In our tests on 61 crystals, our DFT code and VASP agreed within 0.05 eV on a centre and 1 point on a share nine times in ten, but another choice of orbitals often changes a share by 10 to 60% of itself, and typically moves a centre by 0.1 eV, or by 0.3 for an early metal's d and 0.7 for a metal's p."}, "notes": ["Our DFT code projects the states on free atoms' orbitals, made orthogonal by Löwdin's method, and our own script averages over energy, so counts and shares are approximate.", "A shell's centre is the mean energy of the middle 80% of its filled states, over all its element's atoms, and its marks are the means around their 10% and 90% points. Its count includes its share of the bonds, so a formally empty shell has one too.", "Energies are from the Fermi level, and states are counted down to −12 eV, or −17 for Ta 5d and Se 4p. A shell may have gaps between its marks, so its centre is a mean and needn't be a level. Weight in a distant band can pull a mark far out, and the centre too.", "Densities of states are of both spins, and are converged to about 5%, except beside narrow peaks and in dips. Those at the Fermi level are averaged over about 0.1 eV, so beside a steep edge they take in its tail.", "The rest of the states lies in shells that aren't named, such as most elements' outer s, or in no orbital, as between the atoms. Most metals' empty p shells aren't projected on, so their neighbours' counts and shares take in part of that weight.", "These states are calculated without spin–orbit coupling, which would split Se 4p and Ta 5d.", "The remaining notes are on the crystal's structure and ground state.", "r²SCAN+rVV10 can give a metal moments that are too large, or that the real one lacks, and can choose the wrong order."], "caution": "The crystal's structure or ground state is in some doubt; see the notes after the results.", "values": {"filled_shells": {"Fe 3d": {"electrons_per_atom": 6.5, "centre_eV": -2.78, "lower_mark_eV": -4.7, "upper_mark_eV": -0.6}, "Ta 5d": {"electrons_per_atom": 3.9, "centre_eV": null, "lower_mark_eV": null, "upper_mark_eV": -0.7}, "Se 4p": {"electrons_per_atom": 4.5, "centre_eV": -3.33, "lower_mark_eV": -5.5, "upper_mark_eV": -1.1}}, "states_at_the_fermi_level_per_eV_per_atom": 0.15, "mean_states_per_eV_per_atom_in_ranges_from_the_fermi_level": {"−1.5 to 0 eV": 0.61, "−0.3 to 0 eV": 0.42, "0 to 0.3 eV": 0.17, "0 to 1.5 eV": 0.32}, "shares_at_the_fermi_level_percent": {"Fe 3d": 40, "Ta 5d": 30, "Se 4p": 26, "the rest": 5}, "states_at_the_fermi_level_per_eV_per_atom_of_its_element": {"Fe 3d": 0.29, "Ta 5d": 0.21, "Se 4p": 0.062}}, "structure": {"cell": {"a": 3.529, "b": 20.271, "c": 6.067}, "sites": [["Fe", "4a", 0, 0.1211, 0], ["Ta", "4a", 0, 0.3417, 0.1693], ["Se", "4a", 0, 0.1126, 0.3964], ["Se", "4a", 0, 0.2318, 0.8576], ["Se", "4a", 0, 0.4473, 0.3803]], "relaxed_in": "r²SCAN+rVV10", "starting_structure": "a calculated one from the Alexandria database"}, "ground_state": {"method": "r²SCAN+rVV10", "program": "our DFT code", "energy_above_hull_meV_per_atom": 41, "magnetic_order": "antiferromagnetic"}, "notes_on_the_results": {"notes": ["Part of Ta 5d lies far down, among the s bands, which pull its lower mark down to −8.7 eV, and can pull its centre too, which comes out at −3.21 eV, so neither is given as a value.", "Within 1.5 eV of the Fermi level the density of states, per eV and atom and averaged over about 0.1 eV, is highest (1.10) at the upper end of that range. Within 1.5 eV of the Fermi level it is lowest (0.067) at +1.05 eV.", "The remaining notes are on the crystal's structure and ground state.", "The crystal's relaxation began in space group Ama2 with 10 atoms in the primitive cell, and didn't keep that symmetry.", "Another structure of this formula, one built by analogy in space group P2_1/m, lies 30 meV per atom below the crystal.", "The ground state's bands, in r²SCAN+rVV10, touch or overlap only slightly, and that functional can close a real gap."]}, "run_times": {"this_property": ["Our DFT code, r²SCAN+rVV10 single point with density of states (20 atoms, 144 k-points, 847-point k-mesh for the density of states, spin-polarised): 6.4 min on 16 vCPUs (AMD EPYC)."]}}